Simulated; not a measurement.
{"formula": "Ba2Ir3O9", "space_group": "I23", "property": "a calculation that gave no result", "of": {"calculation": "a search for hops in a learned potential", "settings": {"ion": "O", "by": "interstitial"}}, "method": {"name": "a search for hops in a learned potential, for the crystal as relaxed in r²SCAN", "program": "UPET 0.3.1, and the DFT code"}, "notes": ["The remaining notes are on the crystal's structure and ground state.", "Without a U, r²SCAN can turn an insulating oxide or halide with moments into a metal.", "The magnetic orders were compared without spin–orbit coupling, which is strong on Ir, and can change which is lowest.", "r²SCAN can give a metal moments that are too large, or that the real one lacks, and can choose the wrong order."], "caution": "The crystal's structure or ground state is in some doubt; see the notes after the results.", "structure": {"cell": {"a": 9.455}, "sites": [["Ba", "8c", 0.1893, 0.1893, 0.1893], ["Ir", "12e", 0.3435, 0.5, 0], ["O", "12d", 0.3594, 0, 0], ["O", "24f", 0.0154, 0.3433, 0.7053]], "relaxed_in": "r²SCAN", "starting_structure": "a calculated one from the Materials Project"}, "ground_state": {"method": "r²SCAN", "program": "dft", "energy_above_hull_meV_per_atom": 0, "magnetic_order": "antiferromagnetic"}, "notes_on_the_results": {"notes": ["No barrier is given for interstitial O, since the search in the learned potential failed to reach the saddle of a hop that may decide the barrier. So DFT had no sound path to calculate. The search ran in the learned potential PET-OMat, in a supercell of 56 atoms that repeats every 8.2 Å, with the crystal's lattice held. The interstitial and its saddles were then relaxed again in a cell of 224 atoms (16.4 Å), whose energies are given. The interstitial can rest in several forms. Form A is at (0.00, 0.00, 0.00), with 4 Ba at 2.56 Å and 6 O at 3.44 Å. Form B, which is 1.68 eV higher, is at (0.00, 0.21, 0.00), with 1 O at 1.45 Å. Form C, which is 1.79 eV higher, is a pair of O atoms 1.43 Å apart that share one O1 site. Form D, which is 2.15 eV higher, is at (0.28, 0.28, 0.41), with 1 O at 1.45 Å. Form F, which is 3.33 eV higher, is at (0.41, 0.32, 0.14), with 2 Ir at 2.04 Å and 2 Ba at 2.66 to 3.09 Å. Form E is 3.15 eV higher and G is 3.29 eV higher. Energies are counted from the interstitial's lowest form. The interstitial's lowest hops are one from form A to form B, of 1.96 Å along ⟨100⟩, with its saddle at 2.05 eV; one from form B to form C, in which the interstitial only turns in place, 2 atoms moving by 1.20 and 0.84 Å, at 2.73 eV; one from form D to form F, of 1.34 Å, at 3.54 eV; one from form D to form F, in which 2 atoms move together, by 1.62 and 1.49 Å, at 3.59 eV; one from form F to form F, in which 2 atoms move together, by 2.52 and 1.62 Å, at 3.61 eV. Of 39 candidate hops, 5 were followed to a saddle. As the potential relaxes them, without DFT, the hops that it followed to a saddle cross the crystal along ⟨111⟩ at 3.59 eV, which is at best an upper limit. That figure doesn't count as a value. Halfway along, and roughly relaxed by the potential in the smaller cell, one hop whose saddle wasn't reached lies at 3.02 eV (though its saddle is probably over 3.23). The search broke down there, so that is no result. Its band had its highest image at 3.78 eV when given up, which is no result either. Every barrier, place, length and energy here, but the perfect crystal's, comes from structures that the learned potential relaxed and DFT didn't. Fixed settings of the search for hops, unless a run says otherwise: BFGS relaxes the defect's forms to 0.015 eV/Å or for 150 steps, whichever comes first. Each hop is first relaxed halfway along, in up to 5 of the roomiest ways past the atoms in between. Only hops that may bear on a barrier, and a few more, get a band, by one of those ways. Another way gets one only if its middle lies below that band's top, so a lower way can be missed. A band starts with 5 to 9 images between its ends, and has springs of 1 eV/Å² and the improved tangent. FIRE moves it to 0.3 eV/Å or for 25 steps, and then, with its top image climbing and looser limits for the others, to 0.04 eV/Å or for 80 steps. A band that passes a resting place is split there. A top image that hasn't settled is then moved on its own, by BFGS. A hop is given up if its ends relax to other places, if over 0.12 eV/Å is left on its top image, or if an atom jumps over 2.2 Å between images. In a larger cell BFGS relaxes each form and saddle to 0.01 eV/Å or for 110 steps, with a saddle kept from moving along its band. Any band still running 120 minutes into the search is stopped, and so is any relaxation at 180 minutes. Within one search, any second potential only recalculates the energies, with no atom moved, and its figures aren't given here.", "The remaining notes are on the crystal's structure and ground state.", "In its magnetic order, a distortion shifts atoms by up to 0.02 Å, which is averaged out in the structure that is given.", "Spin–orbit coupling takes the ground state's density of states at the Fermi level from 0.33 to 0.49 per eV per atom.", "Spin–orbit coupling takes the ground state's largest spin moment from 0.42 to 0.13 μB."]}, "run_times": {"this_calculation": ["The learned potential PET-OMat, relaxations and nudged elastic bands for an interstitial's hops, then single points of the smaller cell in MACE-MPA-0 (57 atoms, at least 5 paths, minima and saddles relaxed again with 225 atoms): 31 min on 16 vCPUs (AMD EPYC)."]}}